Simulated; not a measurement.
{"formula": "RbFeF4", "space_group": "P4/mmm", "property": "orbital make-up of the electronic states", "method": {"name": "r²SCAN+U (U = 2.5 eV on Fe), with Löwdin's projections of the states", "program": "our DFT code", "known_error": "In our tests on eleven compounds of Cr to Ni, VASP's U, which acts on other orbitals than our DFT code's, gave the d states 1 to 9 points more of the valence edge, in one made the lowest empty state another band's, and moved the d states' centre up by up to 0.4 eV and the anion's p down by up to 0.6 in the five where those were compared, while another choice of orbitals often changes a share by 10 to 60% of itself."}, "notes": ["Our DFT code projects the states on free atoms' orbitals, made orthogonal by Löwdin's method, and our own script averages over energy, so counts and shares are approximate.", "A shell's centre is the mean energy of the middle 80% of its filled states, over all its element's atoms, and its marks are the means around their 10% and 90% points. Its count includes its share of the bonds, so a formally empty shell has one too.", "What a shell has below the lowest energy that is counted, as in the 2s bands of N, O and F, is left out, so its count can be short.", "Energies are from the valence-band top, and states are counted down to −12 eV, or −17 for Rb 4p. A shell may have gaps between its marks, so its centre is a mean and needn't be a level. Weight in a distant band can pull a mark far out, and the centre too.", "The U lowers the filled states of the shell that it acts on and raises the empty ones, so these figures depend on its size.", "The shares of the highest filled and the lowest empty state are means over any states that are degenerate with them. Those within 0.3 eV can differ, since a flatter band nearby can outweigh that state.", "The rest of the states lies in shells that aren't named, such as most elements' outer s, or in no orbital, as between the atoms. Most metals' empty p shells aren't projected on, so their neighbours' counts and shares take in part of that weight.", "These states are calculated without spin–orbit coupling, which would split Rb 4p.", "The remaining notes are on the crystal's structure and ground state.", "A real form can lie above another if it is made at high pressure or temperature. DFT can also misrank two forms, as r²SCAN puts rutile above anatase, and hcp Co above bcc.", "In our tests on five chlorides and bromides, the gap in r²SCAN with a U was up to 1.5 eV too narrow. We have tested no fluoride, whose gap may be several eV too narrow.", "r²SCAN+U can choose the wrong magnetic order, or give one to a crystal that really has none."], "structure": {"cell": {"a": 3.888, "c": 6.427}, "sites": [["Rb", "1a", 0, 0, 0], ["Fe", "1d", 0.5, 0.5, 0.5], ["F", "2e", 0, 0.5, 0.5], ["F", "2h", 0.5, 0.5, 0.2058]], "relaxed_in": "r²SCAN+U (U = 2.5 eV on Fe)", "starting_structure": "a calculated one from the Materials Project"}, "values": {"filled_shells": {"Rb 4p": {"electrons_per_atom": 6.0, "centre_eV": -7.9, "lower_mark_eV": -8.1, "upper_mark_eV": -7.7}, "Fe 3d": {"electrons_per_atom": 5.5, "centre_eV": -5.14, "lower_mark_eV": -6.7, "upper_mark_eV": -1.4}, "F 2p": {"electrons_per_atom": 5.7, "centre_eV": -2.28, "lower_mark_eV": -4.9, "upper_mark_eV": -1.1}}, "shares_within_0.3_eV_of_the_valence_band_top_percent": {"F 2p": 70, "Fe 3d": 27, "the rest": 3}, "shares_within_0.3_eV_of_the_conduction_band_bottom_percent": {"Fe 3d": 92, "F 2p": 8, "the rest": 1}, "shares_of_the_highest_filled_state_percent": {"F 2p": 73, "Fe 3d": 25, "the rest": 3}, "shares_of_the_lowest_empty_state_percent": {"Fe 3d": 93, "F 2p": 6, "the rest": 1}}, "ground_state": {"method": "r²SCAN+U", "program": "our DFT code", "energy_above_hull_meV_per_atom": 18, "magnetic_order": "antiferromagnetic"}, "notes_on_the_results": {"notes": ["The highest energy at which Rb 4p holds most of the states is −7.58 eV, and the next band begins 0.45 eV above that.", "The remaining notes are on the crystal's structure and ground state.", "The crystal lies 18 meV per atom above another structure of this formula, a measured one (COD 1000439) in space group Pbcm."]}, "run_times": {"this_property": ["Our DFT code, r²SCAN+U single point with density of states (12 atoms, 5×5×5 k-mesh, 11×11×11 k-mesh for the density of states, spin-polarised): 24 s on 16 vCPUs (AMD EPYC)."]}}